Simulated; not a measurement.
{"molecule": "BCl2(dmae)", "what": "The cross section and rate for the ionisation of dichloro(2-dimethylaminoethoxy)borane by electrons, with its polarisability, in the gas", "formula": "C4H10BCl2NO", "ligands": {"dmae": "2-dimethylaminoethoxo"}, "about": "Each species is calculated as one molecule in vacuum, in its lowest form found. Molecules are chosen to fill series, and some have never been made.", "series": ["The ions of MCl2(dmae), in the gas", "The ions of BCl2X, in the gas"], "method": {"structure": "The lowest form found of the neutral, a singlet, from starts that the learned potential OrbMol-v2 proposed. It was relaxed in ωB97X-D3(BJ), in PySCF.", "cross_section": "The binary-encounter-Bethe (BEB) model of Kim and Rudd (Phys. Rev. A 50, 3954), a formula with no fitted constant, on the binding and kinetic energies of Hartree–Fock orbitals from PySCF 2.15.1. Those are in def2-TZVP. The level with the largest share (47%) of the orbital that ωB97X-D3(BJ)'s ion lacks is moved to ωB97M-V's vertical ionisation energy, as is any that lies above that, and the others keep Hartree–Fock's energies, which are often too deep. The rates depend strongly on those levels, so they're rougher than the peak. It's the total over all the ions that a collision gives, but leaves out excitation followed by autoionisation. Orbitals of like energies are listed together. Atoms beyond Ne have that basis uncontracted, and SBKJC core potentials, after Huo and Kim (Chem. Phys. Lett. 319, 576). Ionisation from those cores is left out.", "on_G₀W₀'s_levels": "The same sum, on ωB97X-D3(BJ)'s orbitals in that basis, with their binding energies from PySCF's G₀W₀ (density-fitted, by analytic continuation), and with no level moved. Each estimates a band of the photoelectron spectrum, without spin–orbit coupling, though beyond about 20 eV a real band often breaks up into satellites. Levels that DFT puts deeper than 40 eV only keep DFT's energies, and are marked so. A level's make-up is Löwdin's, in the free atoms' orbitals.", "dipole_and_polarisability": "ωB97M-V without its VV10 term, in PySCF, with all electrons in x2c-TZVPPall and diffuse functions. The polarisability is the electronic part alone, from the dipole in small static fields."}, "checks_against_measurements": ["On 13 measured peak cross sections of main-group molecules (etchants, CO2 and halides of Si, Ga, Ge and Sn), BEB on Hartree–Fock's levels is off by a mean of 1.54 Å² (20.6%), and it misses the limits that were set beforehand (20% in values, 50% in their differences, and 85% of those with the right sign). Its mean signed error is -9.8%, and its largest is 3.71 Å². Its differences between related molecules are 38% off, and 10 of the 11 that are clearly not zero have the right sign. On those 13, BEB on G₀W₀'s levels is off by 22.7%, and misses the limits too. On 7 more (alcohols, oxides of nitrogen and C2H2), which are too few to judge, the two are off by 12.5% and 20.6%, or 16.1% and 19.5% with a rough value for SiMe4.", "The rates, and the cross sections away from the peak, aren't checked.", "On 240 measured photoelectron bands up to 20 eV, of 50 small closed-shell molecules with no metal (matched in order), G₀W₀ is off by a mean of 0.24 eV (1.6%) and at most 1.0 eV, which passes the limit of 3% that was set beforehand. On 58 measured first bands of closed shells, many with heavy atoms, G₀W₀ is off by a mean of 0.15 eV (1.3%) and at most 0.5 eV, which passes the limit of 3% that was set beforehand. Radicals' aren't checked.", "On 16 measured polarisabilities (of hydrides, halides, three metallocenes and OsO4), ωB97M-V is off by a mean of 0.31 Å³ (3.6%), which passes the limit of 6% that was set beforehand, as do its trends. It had no case like this one, so this counts as unchecked."], "vertical_ionisation_energy_eV": {"ωB97M-V": 9.82, "PBE0-D3(BJ)": 9.44, "r²SCAN-D4": 9.15, "B2GP-PLYP-D3(BJ)": 9.94, "CCSD(T)": 9.98}, "Hartree–Fock_orbitals_[binding_eV,kinetic_eV,electrons]": [[10.9, 26.4, 2], [11.3, 33.2, 2, "moved to the ionisation energy"], [11.7, 27.5, 2], [11.8, 34.7, 2], [12.1, 30.8, 2], [13.2, 48.8, 2], [13.8, 30.6, 2], [14.0, 34.2, 2], [15.0, 41.7, 2], [15.3, 33.6, 4], [15.6, 32.9, 2], [16.5, 32.3, 4], [17.5, 34.6, 2], [18.0, 34.6, 2], [18.8, 35.0, 2], [19.2, 30.7, 2], [20.5, 36.1, 2], [23.0, 39.5, 2], [25.1, 39.3, 2], [27.2, 36.1, 2], [28.0, 34.9, 2], [28.5, 20.8, 2], [29.4, 17.3, 2], [35.3, 53.2, 2], [37.6, 61.3, 2], [209.3, 296.9, 2], [307.3, 436.0, 8], [426.2, 601.9, 2], [559.0, 794.4, 2]], "BEB_cross_section_Å²": {"10 eV": 0.0235, "12 eV": 0.469, "15 eV": 2.24, "20 eV": 6.45, "30 eV": 13.2, "50 eV": 19.3, "70 eV": 20.8, "100 eV": 20.5, "200 eV": 16.5, "500 eV": 9.74, "1000 eV": 5.92}, "its_peak": {"eV": 78, "Å²": 20.9}, "BEB_rate_coefficient_for_Maxwellian_electrons_m³_per_s": {"kT = 2 eV": {"value": 3.5e-16, "with_the_methods'_highest_and_lowest_ionisation_energies": [3.4e-16, 4.2e-16]}, "kT = 3 eV": {"value": 3.2e-15, "with_the_methods'_highest_and_lowest_ionisation_energies": [3.1e-15, 3.6e-15]}, "kT = 5 eV": {"value": 2.3e-14, "with_the_methods'_highest_and_lowest_ionisation_energies": [2.3e-14, 2.4e-14]}, "kT = 10 eV": {"value": 1.3e-13, "with_the_methods'_highest_and_lowest_ionisation_energies": [1.3e-13, 1.3e-13]}}, "on_G₀W₀'s_levels": {"G₀W₀_levels_[binding_eV,kinetic_eV,electrons,make-up]": [[10.1, 40.6, 2, "59% Cl 3p, 32% O 2p"], [10.4, 33.1, 2, "78% Cl 3p"], [10.9, 29.8, 4, "80% Cl 3p"], [11.3, 28.1, 2, "85% Cl 3p"], [11.9, 53.1, 2, "47% O 2p"], [13.0, 29.6, 2, "47% Cl 3p"], [13.0, 34.3, 2, "25% C 2p, 24% Cl 3p"], [14.0, 41.2, 2, "47% C 2p, 21% H 1s"], [14.1, 34.7, 2, "41% C 2p, 28% H 1s"], [14.4, 32.1, 2, "54% C 2p, 36% H 1s"], [14.5, 34.1, 2, "35% Cl 3p, 23% C 2p"], [15.2, 32.2, 2, "54% C 2p, 28% H 1s"], [15.5, 31.1, 2, "54% C 2p, 27% H 1s"], [16.2, 35.7, 2, "35% C 2p, 20% H 1s"], [16.5, 32.9, 2, "48% C 2p, 21% H 1s"], [17.4, 35.8, 2, "41% C 2p"], [17.7, 31.3, 2, "49% C 2p, 21% H 1s"], [18.6, 35.4, 2, "33% C 2p, 25% N 2p"], [20.7, 40.7, 2, "26% H 1s, 23% C 2s"], [22.4, 40.3, 2, "33% C 2s, 27% H 1s"], [24.1, 35.5, 4, "37% C 2s, 20% H 1s"], [24.3, 23.2, 2, "52% Cl 3s"], [24.9, 18.1, 2, "65% Cl 3s"], [30.2, 57.6, 2, "31% N 2s, 22% O 2s"], [31.9, 57.2, 2, "36% O 2s"], [188.6, 296.5, 2, "99% B 1s", "DFT's"], [281.2, 435.5, 8, "99% C 1s", "DFT's"], [395.0, 601.4, 2, "100% N 1s", "DFT's"], [522.6, 793.8, 2, "100% O 1s", "DFT's"]], "BEB_cross_section_Å²": {"12 eV": 0.723, "15 eV": 3.02, "20 eV": 8.07, "30 eV": 15.7, "50 eV": 22.2, "70 eV": 23.6, "100 eV": 23.0, "200 eV": 18.3, "500 eV": 10.7, "1000 eV": 6.5}, "its_peak": {"eV": 75, "Å²": 23.7}, "BEB_rate_coefficient_for_Maxwellian_electrons_m³_per_s": {"kT = 2 eV": 4.6e-16, "kT = 3 eV": 4.1e-15, "kT = 5 eV": 2.9e-14, "kT = 10 eV": 1.6e-13}, "agreement": "Its first level, at 10.12 eV, is 3% above ωB97M-V's vertical ionisation energy. Its peak is 13% above that on Hartree–Fock's levels, and its rate at kT = 3 eV is 29% above theirs."}, "in_ωB97M-V": {"dipole_moment_D": 6.96, "mean_polarisability_Å³": 14.8}, "atoms_in_ωB97X-D3(BJ)_Å": "B 0.000 0.000 0.000; Cl 1.100 -1.494 -0.223; Cl 0.876 1.526 -0.479; O -1.281 -0.150 -0.583; C -2.096 -0.972 0.228; C -1.419 -1.057 1.615; N -0.420 0.049 1.609; C 0.681 -0.161 2.572; C -1.095 1.340 1.908; H -2.194 -1.981 -0.204; H -3.102 -0.525 0.290; H -2.114 -0.940 2.460; H -0.867 -1.997 1.727; H 1.149 -1.131 2.382; H 1.426 0.631 2.420; H 0.290 -0.117 3.600; H -0.354 2.145 1.871; H -1.549 1.286 2.909; H -1.862 1.531 1.149", "run_times": ["ωB97X-D3(BJ) relaxations of a neutral species, with its vibrations, and its single points in four functionals and with spin–orbit coupling, and its ions at that structure, its Hartree–Fock orbitals and its dipole in small fields, in PySCF (19 atoms): 1,203 s on 8 vCPUs (AMD EPYC).", "ωB97X-D3(BJ) single points of a neutral and its cation, with the neutral's Hartree–Fock orbitals and G0W0 levels, in PySCF (19 atoms): 197 s on 8 vCPUs (AMD EPYC)."]}